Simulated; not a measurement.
{"formula": "Ba3Pd3Zn", "space_group": "Cmcm", "property": "optical response and colour of a metal", "method": {"name": "r²SCAN", "program": "dft", "known_error": "In our tests on 21 metals, its reflectance near 633 nm missed the measured one by 4 percentage points in the median, but by 19 to 28 in copper, TiN and AuAl₂, and in an earlier test by 38 in VN."}, "notes": ["The spectrum is that of independent particles, without local fields or spin–orbit coupling. The free electrons' damping isn't calculated, but taken as 0.1 eV. The transitions between bands are smeared by 0.1 eV, and their lifetimes, which would smooth peaks and dips, are left out.", "A reflectance is a flat surface's at normal incidence, and the colour is that of its mirror reflection in daylight. They and ε are means over polarisations. The film is free-standing and has that mean ε, and the sunlight is AM1.5G. The sphere is far smaller than the wavelength, and a value for a range is a mean over photon energy.", "The lowest plasmon is taken as the first energy at which ε₁ rises through zero with an ε₂ under 2, or under 5 if that zero is sharp. The strongest peak of energy loss can lie far higher."], "structure": {"cell": {"a": 4.47, "b": 11.625, "c": 15.01}, "sites": [["Ba", "4c", 0, 0.0077, 0.25], ["Ba", "8f", 0, 0.2817, 0.1048], ["Pd", "4c", 0, 0.6996, 0.25], ["Pd", "8f", 0, 0.4342, 0.5791], ["Zn", "4a", 0, 0, 0]], "relaxed_in": "r²SCAN", "starting_structure": "a guess, made by putting other elements into another crystal's structure, and relaxing or resizing it with learned potentials"}, "values": {"unscreened_plasma_energy_of_free_electrons_eV": 2.34, "least_unscreened_plasma_energy_over_polarisations_eV": 2.12, "polarisation_of_plasmon_and_onset": "along a", "lowest_plasmon_eV": 6.83, "interband_onset_eV": null, "reflectance_percent": {"450 nm": 41, "550 nm": 45, "633 nm": 47, "650 nm": 47}, "permittivity_at_633_nm": {"ε1": -0.74, "ε2": 12}, "interband_ε2": {"0.5 eV": 66, "0.75 eV": 36, "1 eV": 25, "1.25 eV": 19, "1.5 eV": 16, "2 eV": 11, "3 eV": 8.7, "5 eV": 3.9}, "plasmonic_quality_−ε1/ε2_at_633_nm": 0.06, "colour_CIELAB": {"L*": 73, "a*": 0, "b*": 3, "C*": 3}, "sunlight_absorbed_by_an_opaque_piece_percent": 48, "daylight_through_a_10_nm_film_percent": 38, "width_of_hyperbolic_range_eV": 0.0, "absorption_of_a_small_sphere_in_water_um2_per_um3": {"400 to 700 nm": 23, "700 to 1350 nm": 8.2}, "mean_interband_ε2_from_800_to_2500_nm": 29}, "ground_state": {"method": "r²SCAN", "program": "dft", "energy_above_hull_meV_per_atom": 30, "magnetic_order": "none"}, "notes_on_the_results": {"notes": ["The free electrons' plasma energy is 2.34 eV (2.7 along a, 2.1 along b and 2.2 along c). The plasmon is given for light polarised along a, where the crystal conducts best. That polarisation's ε₁ first rises through zero at 0.33 eV, but with an ε₂ of 114 that is too damped to count as a plasmon. The lowest zero that is sharp, or has little loss, is the plasmon at 6.83 eV. By axis, the lowest plasmons are: 6.83 eV (a zero at 0.33 eV is too damped) along a, none under 8 eV (a zero at 1.44 eV is too damped) along b and none under 8 eV (a zero at 5.94 eV is too damped) along c.", "For light polarised along a, the ε₂ of the transitions between bands is already over 1 at 0.3 eV, the lowest energy that is looked at, so no onset is given. A clear window, in which it stays under 1 just above the plasmon, is looked for only where the plasmon lies under 5 eV.", "At 633 nm, by axis, ε is −0.62 + 12i along a, 2.4 + 11i along b and −4.0 + 12i along c. Depending on the polarisation, it reflects 47% along a, 40% along b and 53% along c, a contrast of 14 points by the unrounded values.", "The absorption of a small sphere of it in water has no strong, clear peak between 0.5 and 5 eV, but rises to 112 μm² per μm³ by 5 eV. The sphere's plasmon needs ε₁ near −3.5 and a small ε₂.", "From 1.45 eV to 4.04 eV, ε₁ is negative for one polarisation and positive for another, and that is the widest of several such stretches. But to count as hyperbolic it has to be larger in size than ε₂ in both, and no such range is 0.05 eV wide. Within that stretch it comes nearest at 2.12 eV, where ε is 0.89 + 12i along a, 2.7 + 10i along b and −3.6 + 11i along c.", "The remaining notes are on the crystal's structure and ground state.", "Another structure of this formula, one from Alexandria in space group C2/m, lies 8 meV per atom below the crystal."]}, "run_times": {"this_property": ["r²SCAN single point with independent-particle optics (14 atoms, 160 k-points, 40-point k-mesh for the optics, 264 bands, k·p interpolation between the k-points): 5.3 min on 4 vCPUs (Intel Xeon)."]}}